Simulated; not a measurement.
{"formula": "La6BiO12", "space_group": "R-3", "property": "pair of antisites", "of": {"defect": "Bi and La on each other's sites", "charge": 0}, "method": {"name": "r²SCAN supercell, relaxed in a fixed cell", "program": "dft", "known_error": "It wasn't checked against measurement; in our tests larger cells changed it by up to 0.52 eV, and may change it by more where the two atoms aren't neighbours or leave their sites."}, "notes": ["Two nearby atoms of unlike elements, from among Bi and La, were exchanged in a ferromagnetic supercell of 57 atoms that repeats every 10.0 Å, and all atoms were relaxed in the fixed cell.", "The values leave out spin–orbit coupling.", "The remaining notes are on the crystal's structure and ground state.", "r²SCAN can give a metal moments that are too large, or that the real one lacks, and can choose the wrong order."], "caution": "The crystal's structure or ground state is in some doubt; see the notes after the results.", "structure": {"cell": {"a": 10.459, "c": 9.963}, "sites": [["La", "18f", 0.0495, 0.2576, 0.652], ["Bi", "3a", 0, 0, 0], ["O", "18f", 0.0371, 0.226, 0.4027], ["O", "18f", 0.0425, 0.1933, 0.8915]], "relaxed_in": "r²SCAN", "starting_structure": "a calculated one from the Alexandria database"}, "values": {"energy_to_exchange_two_nearby_atoms_eV": 1.4}, "ground_state": {"method": "r²SCAN", "program": "dft", "energy_above_hull_meV_per_atom": 36, "magnetic_order": "ferromagnetic"}, "notes_on_the_results": {"notes": ["The cheapest pair is Bi–La (3.80 Å), whose exchange takes 1.40 eV.", "The mean distance to the atoms that were nearest to each site goes from 2.13 to 2.39 Å with La on Bi's site (6 O, which end at 2.30 to 2.56 Å) and from 2.46 to 2.34 Å with Bi on La's site (6 O, which end at 2.10 to 3.40 Å). Those atoms are each site's nearest before the swap, and needn't be so afterwards. The distances that shorten by 0.4 Å or more, to under 3.6 Å, are 1 Bi–O from 2.55 to 2.12 Å, 1 Bi–O from 2.70 to 2.27 Å, 1 O–O from 3.23 to 2.78 Å, 1 O–O from 3.80 to 3.05 Å, 1 O–O from 3.52 to 3.06 Å, 1 O–O from 3.63 to 3.10 Å and 3 more, which may include new bonds. One O atom moves by 0.7 Å.", "It changes the crystal's net moment by −0.07 μB.", "A learned potential (PET-OMat) gave DFT its first guesses, and found no other low minimum by pushing the atoms around this pair, leaving aside any in which it goes back. Also relaxed: Bi–La (4.26 Å), 0.07 eV higher.", "The remaining notes are on the crystal's structure and ground state.", "The ground state's Fermi level lies less than 0.1 eV below a gap of about 2.4 eV, with 1 hole between them for every 19 atoms. The crystal's carriers and moments are those of holes in its anions' p bands. A functional without exact exchange spreads such holes too far, and so can a hybrid on the same symmetric structure. A real crystal would probably trap them, on single anions or in bonds between two, and not be a magnetic metal."]}, "run_times": {"this_property": ["The learned potential PET-OMat, relaxations of a supercell with an antisite pair (57 atoms, 2 defect positions): 33 s on 16 vCPUs (Intel Xeon).", "r²SCAN relaxation in a fixed cell, 3 runs (57 atoms, 18 k-points, spin-polarised): from 1.8 min (5 steps) to 2.8 min (9 steps) on 16 vCPUs (AMD EPYC), summing to 6.9 min.", "r²SCAN single point (19 atoms, 540 k-points, spin-polarised): 2.6 min on 16 vCPUs (AMD EPYC).", "r²SCAN single point (19 atoms, 54 k-points, spin-polarised): 19 s on 4 vCPUs (AMD EPYC).", "r²SCAN single point, 2 runs (57 atoms, 180 k-points, spin-polarised): 5.5 to 6.0 min each on 32 vCPUs (AMD EPYC).", "Together these used 8.8 vCPU-hours.", "Its runs, timed or not, include those on the perfect crystal."]}}